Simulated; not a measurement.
{"formula": "Mg14ZnFeO16", "space_group": "Pmmm", "property": "relaxed structure and formation energy", "method": {"name": "r²SCAN+U (U = 2.5 eV on Fe)", "program": "dft", "known_error": "On oxides and halides with a U in our tests, it missed measured formation enthalpies by 0.03 eV per atom and volumes by 1% on average. Its competing phases and elements may have used one too. Put on one zero, their energies agreed within 0.13 meV per atom in nine of ten, but about one magnetic run in fifty ended in another state."}, "notes": ["A learned potential took the relaxation's first steps, and DFT finished it. No distortion of lower symmetry was looked for, except any that an order of spins or orbitals brings, so the crystal may be unstable against one.", "The hull is built from a list of measured and predicted phases of these elements, in the same method. Most of those were relaxed by a learned potential and then loosely by DFT, which in a few left the potential's cell as it was.", "The energies of the metals with a U, and of O₂, F₂ and Cl₂, each have a shift that is fitted to measured formation enthalpies.", "A label such as Mg1 counts that element's sites, in the structure's order.", "The formation energy is relative to hcp Mg, hcp Zn, Fe's fitted energy and O₂'s fitted energy.", "The relaxed crystal is itself among the listed phases, one from the Materials Project.", "In our tests on oxides, the gap in r²SCAN with a U missed measured ones by 0.5 eV on average, and was about as often too wide as too narrow.", "r²SCAN+U can choose the wrong magnetic order, or give one to a crystal that really has none."], "caution": "Some of these results are doubtful; see the notes after them.", "structure": {"cell": {"a": 4.205, "b": 8.451, "c": 8.458}, "sites": [["Mg", "1a", 0, 0, 0], ["Mg", "1e", 0, 0.5, 0], ["Mg", "2o", 0.5, 0.2495, 0], ["Mg", "2p", 0.5, 0.2471, 0.5], ["Mg", "2s", 0.5, 0, 0.2496], ["Mg", "2t", 0.5, 0.5, 0.2474], ["Mg", "4u", 0, 0.2499, 0.25], ["Zn", "1c", 0, 0, 0.5], ["Fe", "1g", 0, 0.5, 0.5], ["O", "1b", 0.5, 0, 0], ["O", "1d", 0.5, 0, 0.5], ["O", "1f", 0.5, 0.5, 0], ["O", "1h", 0.5, 0.5, 0.5], ["O", "2m", 0, 0.2496, 0], ["O", "2n", 0, 0.2462, 0.5], ["O", "2q", 0, 0, 0.2456], ["O", "2r", 0, 0.5, 0.2438], ["O", "4v", 0.5, 0.2503, 0.251]], "relaxed_in": "r²SCAN+U (U = 2.5 eV on Fe)", "before_relaxation": {"source": "a calculated one from the Materials Project", "space_group": "Pmmm", "cell": {"a": 4.283, "b": 8.505, "c": 8.561}, "sites": [["Mg", "1a", 0, 0, 0], ["Mg", "1e", 0, 0.5, 0], ["Mg", "2o", 0.5, 0.2504, 0], ["Mg", "2p", 0.5, 0.2497, 0.5], ["Mg", "2s", 0.5, 0, 0.2499], ["Mg", "2t", 0.5, 0.5, 0.2505], ["Mg", "4u", 0, 0.25, 0.2488], ["Zn", "1c", 0, 0, 0.5], ["Fe", "1g", 0, 0.5, 0.5], ["O", "1b", 0.5, 0, 0], ["O", "1d", 0.5, 0, 0.5], ["O", "1f", 0.5, 0.5, 0], ["O", "1h", 0.5, 0.5, 0.5], ["O", "2m", 0, 0.2493, 0], ["O", "2n", 0, 0.2517, 0.5], ["O", "2q", 0, 0, 0.2465], ["O", "2r", 0, 0.5, 0.2433], ["O", "4v", 0.5, 0.2495, 0.2511]]}}, "values": {"formation_energy_eV_per_atom": -2.853, "energy_above_hull_meV_per_atom": 10, "band_gap_eV": 3.16, "density_g_per_cm3": 3.96, "volume_Å3_per_atom": 9.39, "magnetic_order": "antiferromagnetic", "kind_of_order_is_decided_in_this_method": true, "net_moment_μB_per_formula_unit": 0.0, "dimensions_of_bonding": 3, "is_polar": false, "nearest_neighbours_Å": {"Mg–O": 2.06, "Zn–O": 2.08, "Fe–O": 2.1}, "neighbours": {"Mg1, Mg2, Mg3, Mg4, Mg5, Mg6 and Mg7": "6 O at 2.06 to 2.14 Å [MgO₆ octahedron]", "Zn": "6 O (2 at 2.08, 2 at 2.10 and 2 at 2.15 Å) [ZnO₆ octahedron]", "Fe": "6 O (2 at 2.10, 2 at 2.14 and 2 at 2.17 Å) [FeO₆ octahedron]", "O1, O3, O5 and O9": "6 Mg at 2.09 to 2.12 Å", "O2": "4 Mg (2 at 2.09 and 2 at 2.12 Å) and 2 Zn at 2.10 Å", "O4": "2 Fe at 2.10 Å and 4 Mg at 2.14 Å", "O6": "1 Zn at 2.08 Å, 4 Mg (2 at 2.10 and 2 at 2.11 Å) and 1 Fe at 2.14 Å", "O7": "5 Mg (1 at 2.08, 2 at 2.10 and 2 at 2.11 Å) and 1 Zn at 2.15 Å", "O8": "5 Mg (1 at 2.06, 2 at 2.10 and 2 at 2.11 Å) and 1 Fe at 2.17 Å"}, "shortest_distances_of_other_pairs_Å": {"Mg–Zn": 2.96, "Mg–Mg": 2.97, "Mg–Fe": 2.99}, "lowest_mixture_of_other_formulas": [{"formula": "MgO", "space_group": "Fm-3m", "share_of_atoms": 0.854, "formation_energy_eV_per_atom": -3.047, "structure_is_from": "the Materials Project"}, {"formula": "MgFe2O4", "space_group": "P4_122", "share_of_atoms": 0.073, "formation_energy_eV_per_atom": -2.111, "structure_is_from": "the Materials Project"}, {"formula": "ZnO", "space_group": "P6_3mc", "share_of_atoms": 0.062, "formation_energy_eV_per_atom": -1.71, "structure_is_from": "the Materials Project"}, {"formula": "Fe", "share_of_atoms": 0.01}], "energy_above_that_mixture_meV_per_atom": 10}, "notes_on_the_results": {"notes": ["Through its 6 O, each Mg shares edges with 8 to 12 Mg, 0 to 2 Zn and 0 to 2 Fe, and corners with 4 to 6 Mg (Mg–O–Mg 177 to 180°), 0 to 2 Zn and 0 to 2 Fe. Through its 6 O, Zn shares edges with 12 Mg, and corners with 2 Mg, 2 Zn (Zn–O–Zn 180°) and 2 Fe. Through its 6 O, Fe shares edges with 12 Mg, and corners with 2 Mg, 2 Zn and 2 Fe (Fe–O–Fe 180°).", "Another structure of this formula, one from the Materials Project in space group P4/mmm, is level with the crystal, and has nearly the same volume.", "The lowest calculated mixture of competing phases rests on the fitted energy of Fe, with which that metal's compounds are usually off by 0.1 eV for each of its atoms, and seldom by over 0.3. Alloys and other metal-rich compounds of Fe are left out in r²SCAN+U, and one of them might lower the mixture.", "Occupations of the d shells' natural orbitals, out of 1 for each spin, with U = 2.5 eV on Fe: Fe, majority 1.00 × 4, 0.99 and minority 0.99, 0.15, 0.10, 0.04 × 2.", "The electrons with a U may settle in several states, and the search for others didn't end, so a lower one may have been missed.", "Whether the band gap is direct is left open, since the calculated cell, of 64 atoms, is nearly 32 copies of a smaller one, whose bands it folds together."]}, "run_times": {"relaxation_and_ground_state": ["The learned potential PET-OMat, first guess at the structure, which DFT may not use (32 atoms): 8 s on 4 vCPUs (Intel Xeon).", "r²SCAN+U single point, 4 runs (32 atoms, 32 k-points): from 12 s (light settings) to 90 s (spin-polarised, light settings) on 4 vCPUs (AMD EPYC), summing to 3.1 min.", "r²SCAN+U single point, 13 runs (spin-polarised): from 32 s (32 atoms, 54 k-points, light settings) to 4.7 min (64 atoms, 96 k-points) on 16 vCPUs (AMD EPYC), summing to 16 min.", "r²SCAN+U search for the lowest filling of the orbitals (32 atoms, 8 k-points, spin-polarised, light settings): 4.8 min on 4 vCPUs (AMD EPYC).", "r²SCAN+U relaxation, 2 runs (32 atoms, spin-polarised): 62 s (32 k-points, 8 steps) and 82 s (45 k-points, 6 steps) on 16 vCPUs (AMD EPYC).", "r²SCAN+U single point (32 atoms, 32 k-points, spin-polarised): 67 s on 4 vCPUs (AMD EPYC).", "r²SCAN+U search for the lowest filling of the orbitals, with its SCF unconverged (64 atoms, 4 k-points, spin-polarised, light settings): 6.5 min on 4 vCPUs (AMD EPYC).", "r²SCAN+U single point with band energies, 2 runs (64 atoms, 96 k-points, spin-polarised): 69 s (bands at 15 k-points) and 1.9 min (bands at 43 k-points) on 16 vCPUs (AMD EPYC).", "Together these used 6.8 vCPU-hours."]}}